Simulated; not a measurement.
{"material": "amorphous B₀.₉Dy₀.₁O₁.₅ on 4H-SiC", "family": "amorphous insulators on GaN and silicon carbide", "design": {"channel": "4H-SiC", "host": "B", "guest": "Dy", "share": 0.1, "nitrogen": 0}, "what": "one cell of amorphous B₀.₉Dy₀.₁O₁.₅", "formula": "Dy5B45O75", "method": "Quenched from the melt with the learned potential PET-MAD, which also gave the vibrations, and relaxed with its cell in r²SCAN (our DFT code). The gap with vibrations is from one snapshot, so its difference from the gap at rest is noisy. A gap is at Γ. It passes over one filled level for every 20 anions, and up to as many empty ones that are spread over fewer than ten atoms. The optical permittivity is from r²SCAN in VASP.", "check_against_measurements": {"summary": "Barriers for holes were compared with 18 photoemission values from three groups, mostly of simple oxides on GaN. A change of insulator within one group's values was 0.63 eV off, against 1.03 eV for predicting no change, but among the metal oxides alone it was hardly better than predicting no change. Barriers for electrons failed the same check (1.6 eV off, no better than no change), and oxynitrides, the interface's own dipole and the other properties are unchecked.", "properties": {"barrier for holes": {"bar": "missed, with an error in a change of 0.63 eV, where 0.5 was allowed and predicting no change gives 1.03", "least_change_taken_as_resolved": "0.65 eV"}}, "failed": {"barrier for electrons": "an error in a change of 1.63 eV, against a bar of 0.50 and 1.60 for predicting no change"}}, "known_limit": "Against 12 measured cases on GaN and SiC, ten of this method's conduction edges were within about 0.8 eV, as often high as low. MgO's was about 3 eV too low, and that of an oxide of Al and Ti 1.5 eV too high. So a change in the barrier for electrons between insulators was no better than predicting none. Where our DFT code holds a lanthanide's 4f shell in the core, it uses pslibrary's PAW files with an added f projector. That projector was set by agreement with VASP, so a repeat in VASP isn't wholly independent.", "caveats": ["The learned potential treated Dy as Y. DFT has Dy with its 4f shell in the core, so the edges leave out any 4f levels.", "By our own rule, a cell is partly crystallised if its cations' strongest Bragg peak is over half a perfect crystal's. Glassy ones have 0.15 to 0.4 of it, and some lie between.", "The hybrid's gaps of these glasses can miss those of real films by about 2 eV either way. Silica's is 9.9 eV against a measured 8.9 (Afanas'ev and Stesmans, 2000), and MgO's barriers on GaN are 2.3 eV for holes and 0.1 for electrons, against a measured 1.2 and 2.8 (Supardan and colleagues, 2019)."], "quench_ps": 13.8, "partly_crystallised": false, "density_g_cm3": 2.112, "optical_permittivity_zz": 2.056, "gap_ev": {"r2scan": 5.579, "hse06": 6.612, "dielectric_dependent_pbe0": 9.672, "dielectric_dependent_pbe0_with_vibrations": 9.312}, "cations": {"B": {"anions_around": 2.911, "median_bond_angstrom": 1.37}, "Dy": {"anions_around": 6.2, "median_bond_angstrom": 2.278}}, "largest_force_left_ev_angstrom": 0.074, "structure_from_learned_potential": {"lattice_angstrom": [[12.362, 0.0, 0.0], [0.0, 12.362, 0.0], [0.0, 0.0, 12.362]], "sites_fractional": [["B", 0.6731, 0.9052, 0.0822], ["O", 0.6964, 0.722, 0.2186], ["O", 0.7864, 0.7136, 0.9102], ["O", 0.7773, 0.1258, 0.8094], ["B", 0.2357, 0.4846, 0.5065], ["O", 0.2556, 0.7612, 0.9668], ["O", 0.7445, 0.2043, 0.9829], ["B", 0.7838, 0.4595, 0.6159], ["O", 0.8816, 0.3747, 0.8798], ["Dy", 0.0726, 0.3009, 0.398], ["B", 0.8894, 0.7039, 0.9539], ["O", 0.2603, 0.4494, 0.7639], ["O", 0.3693, 0.1517, 0.3146], ["B", 0.3483, 0.3343, 0.4471], ["O", 0.4272, 0.117, 0.9046], ["B", 0.9691, 0.0227, 0.4596], ["O", 0.7095, 0.4551, 0.8243], ["O", 0.0108, 0.273, 0.5915], ["O", 0.9693, 0.2103, 0.2347], ["O", 0.8864, 0.8888, 0.6591], ["O", 0.0725, 0.5492, 0.0576], ["B", 0.5425, 0.8562, 0.8282], ["O", 0.5123, 0.9435, 0.8916], ["Dy", 0.807, 0.2467, 0.136], ["O", 0.3938, 0.9153, 0.5819], ["B", 0.4641, 0.3961, 0.9555], ["O", 0.2003, 0.2869, 0.658], ["O", 0.7227, 0.7461, 0.5936], ["B", 0.2818, 0.3746, 0.0261], ["O", 0.8243, 0.2428, 0.5717], ["B", 0.2557, 0.6605, 0.6254], ["B", 0.6859, 0.7662, 0.493], ["O", 0.1364, 0.1071, 0.0096], ["B", 0.3444, 0.8242, 0.5407], ["B", 0.1409, 0.0305, 0.9433], ["O", 0.8959, 0.695, 0.659], ["B", 0.8875, 0.1251, 0.8088], ["B", 0.4528, 0.1879, 0.3791], ["O", 0.589, 0.8446, 0.1225], ["O", 0.2502, 0.554, 0.2676], ["B", 0.192, 0.3706, 0.7342], ["B", 0.7093, 0.1677, 0.8882], ["B", 0.2133, 0.5459, 0.7943], ["O", 0.6984, 0.9504, 0.3116], ["O", 0.619, 0.784, 0.8585], ["B", 0.7102, 0.7915, 0.9212], ["O", 0.9142, 0.3879, 0.4003], ["B", 0.0876, 0.3022, 0.6635], ["O", 0.8975, 0.6324, 0.0407], ["B", 0.7952, 0.6684, 0.6254], ["O", 0.7063, 0.9996, 0.1287], ["O", 0.5389, 0.4731, 0.9271], ["O", 0.1467, 0.9515, 0.8802], ["O", 0.2932, 0.7626, 0.621], ["Dy", 0.1238, 0.7784, 0.8366], ["O", 0.9598, 0.0158, 0.2357], ["B", 0.1808, 0.4811, 0.2569], ["O", 0.6019, 0.168, 0.8577], ["B", 0.7154, 0.0324, 0.235], ["O", 0.3627, 0.4335, 0.9776], ["O", 0.7893, 0.3938, 0.2402], ["O", 0.9741, 0.0345, 0.5664], ["B", 0.4306, 0.9225, 0.685], ["O", 0.1158, 0.4021, 0.2458], ["B", 0.1308, 0.5051, 0.9774], ["O", 0.9505, 0.1967, 0.8653], ["B", 0.9282, 0.2845, 0.9297], ["B", 0.9537, 0.9213, 0.2945], ["O", 0.1733, 0.4038, 0.994], ["O", 0.0803, 0.3704, 0.7528], ["O", 0.7244, 0.4298, 0.9958], ["O", 0.2219, 0.6357, 0.7322], ["O", 0.3356, 0.4317, 0.494], ["O", 0.5399, 0.1235, 0.391], ["O", 0.4942, 0.8424, 0.7291], ["O", 0.152, 0.5645, 0.885], ["O", 0.9543, 0.8267, 0.2402], ["O", 0.8863, 0.4158, 0.6328], ["O", 0.1409, 0.442, 0.4811], ["O", 0.8537, 0.6788, 0.3147], ["O", 0.4071, 0.0129, 0.7456], ["Dy", 0.1185, 0.2478, 0.1156], ["B", 0.9897, 0.6122, 0.0967], ["O", 0.9769, 0.7532, 0.9157], ["B", 0.2699, 0.1978, 0.3247], ["B", 0.7437, 0.6986, 0.3141], ["B", 0.5925, 0.7599, 0.1948], ["O", 0.0037, 0.6485, 0.1999], ["O", 0.2653, 0.7914, 0.1674], ["O", 0.1764, 0.178, 0.2757], ["B", 0.2615, 0.7776, 0.0664], ["B", 0.9318, 0.9886, 0.6589], ["O", 0.9517, 0.9266, 0.4061], ["O", 0.5029, 0.715, 0.2344], ["O", 0.4906, 0.2897, 0.9593], ["O", 0.7025, 0.3915, 0.5825], ["O", 0.6914, 0.0496, 0.4774], ["O", 0.727, 0.8767, 0.9903], ["O", 0.9582, 0.2878, 0.0344], ["O", 0.7462, 0.1338, 0.2558], ["O", 0.0538, 0.7988, 0.6831], ["B", 0.7215, 0.2863, 0.5577], ["B", 0.9034, 0.3129, 0.6008], ["O", 0.64, 0.23, 0.5136], ["O", 0.2879, 0.2978, 0.0985], ["B", 0.8504, 0.3945, 0.3211], ["O", 0.259, 0.2794, 0.4055], ["B", 0.7861, 0.419, 0.8998], ["O", 0.9422, 0.0519, 0.7483], ["B", 0.4491, 0.0237, 0.8475], ["B", 0.6269, 0.1358, 0.4599], ["B", 0.934, 0.7185, 0.2521], ["B", 0.6456, 0.4573, 0.9175], ["O", 0.3431, 0.7982, 0.4371], ["O", 0.761, 0.5645, 0.62], ["O", 0.9871, 0.1165, 0.3984], ["O", 0.2498, 0.5912, 0.5425], ["O", 0.4456, 0.2861, 0.4321], ["B", 0.9474, 0.7947, 0.6663], ["O", 0.6445, 0.8671, 0.4751], ["B", 0.9699, 0.1143, 0.286], ["O", 0.6916, 0.6914, 0.4111], ["B", 0.6773, 0.9552, 0.4197], ["B", 0.5075, 0.193, 0.9092], ["Dy", 0.3487, 0.7061, 0.2972]]}, "structure_after_r2scan": {"lattice_angstrom": [[12.525, -0.174, 0.346], [-0.174, 12.356, -0.448], [0.346, -0.448, 12.727]], "sites_fractional": [["B", 0.6772, 0.8885, 0.0886], ["O", 0.7017, 0.7244, 0.2407], ["O", 0.7787, 0.7038, 0.9309], ["O", 0.7731, 0.1044, 0.8166], ["B", 0.2151, 0.4846, 0.5258], ["O", 0.2231, 0.801, 0.0155], ["O", 0.7667, 0.1513, 0.0008], ["B", 0.7653, 0.511, 0.5815], ["O", 0.8758, 0.3246, 0.8867], ["Dy", 0.0563, 0.3141, 0.3995], ["B", 0.8741, 0.6876, 0.9744], ["O", 0.2265, 0.4369, 0.7976], ["O", 0.3497, 0.1609, 0.3033], ["B", 0.3268, 0.3407, 0.4483], ["O", 0.4868, 0.1186, 0.7971], ["B", 0.9571, 0.0388, 0.4593], ["O", 0.7117, 0.428, 0.8747], ["O", 0.9707, 0.3141, 0.5857], ["O", 0.9578, 0.2202, 0.2457], ["O", 0.9933, 0.8748, 0.6141], ["O", 0.0345, 0.5194, 0.072], ["B", 0.6011, 0.85, 0.7751], ["O", 0.577, 0.9536, 0.8157], ["Dy", 0.808, 0.2439, 0.1403], ["O", 0.435, 0.8282, 0.5487], ["B", 0.4581, 0.3721, 0.9592], ["O", 0.15, 0.3123, 0.6548], ["O", 0.7798, 0.806, 0.5881], ["B", 0.278, 0.3651, 0.0338], ["O", 0.7947, 0.2914, 0.5325], ["B", 0.2587, 0.6318, 0.6754], ["B", 0.7195, 0.8314, 0.5089], ["O", 0.1344, 0.089, 0.0243], ["B", 0.3599, 0.745, 0.547], ["B", 0.126, 0.0173, 0.9505], ["O", 0.9149, 0.7015, 0.6512], ["B", 0.8811, 0.089, 0.806], ["B", 0.4358, 0.2058, 0.3555], ["O", 0.6016, 0.8174, 0.1277], ["O", 0.2561, 0.5401, 0.2433], ["B", 0.1495, 0.3926, 0.7383], ["B", 0.7211, 0.1462, 0.909], ["B", 0.2123, 0.5409, 0.8402], ["O", 0.7021, 0.9663, 0.3295], ["O", 0.6683, 0.785, 0.8198], ["B", 0.7191, 0.7897, 0.9129], ["O", 0.9169, 0.4235, 0.3926], ["B", 0.0437, 0.3468, 0.6565], ["O", 0.8726, 0.6104, 0.0492], ["B", 0.8176, 0.708, 0.6117], ["O", 0.7162, 0.9768, 0.1447], ["O", 0.5497, 0.4216, 0.996], ["O", 0.1207, 0.9431, 0.8786], ["O", 0.3247, 0.713, 0.6462], ["Dy", 0.1163, 0.7652, 0.8759], ["O", 0.9495, 0.026, 0.2401], ["B", 0.1822, 0.4706, 0.2496], ["O", 0.6245, 0.1987, 0.9038], ["B", 0.7153, 0.0298, 0.2428], ["O", 0.3624, 0.4209, 0.9879], ["O", 0.811, 0.4095, 0.2305], ["O", 0.9579, 0.0507, 0.5645], ["B", 0.4857, 0.8702, 0.6348], ["O", 0.1111, 0.3958, 0.2487], ["B", 0.1206, 0.495, 0.0093], ["O", 0.9527, 0.152, 0.8643], ["B", 0.9288, 0.2409, 0.9323], ["B", 0.9486, 0.9329, 0.2935], ["O", 0.1702, 0.4001, 0.0215], ["O", 0.041, 0.4203, 0.744], ["O", 0.7363, 0.3733, 0.0277], ["O", 0.2415, 0.63, 0.7873], ["O", 0.3151, 0.4377, 0.5019], ["O", 0.5307, 0.157, 0.3436], ["O", 0.5537, 0.8085, 0.6852], ["O", 0.1592, 0.5664, 0.9355], ["O", 0.9544, 0.8364, 0.2363], ["O", 0.8497, 0.4595, 0.6211], ["O", 0.129, 0.4577, 0.4731], ["O", 0.8524, 0.7113, 0.3377], ["O", 0.4686, 0.9757, 0.6706], ["Dy", 0.1114, 0.2387, 0.1222], ["B", 0.9598, 0.5962, 0.1052], ["O", 0.9665, 0.7379, 0.9478], ["B", 0.2502, 0.2011, 0.3261], ["B", 0.7446, 0.732, 0.336], ["B", 0.6017, 0.7484, 0.2077], ["O", 0.9767, 0.6496, 0.2001], ["O", 0.2687, 0.7962, 0.2043], ["O", 0.1593, 0.1808, 0.2784], ["B", 0.2456, 0.8005, 0.1096], ["B", 0.956, 0.9741, 0.6405], ["O", 0.9466, 0.941, 0.4019], ["O", 0.511, 0.7027, 0.2455], ["O", 0.4571, 0.2799, 0.895], ["O", 0.6936, 0.45, 0.5222], ["O", 0.6575, 0.1084, 0.4611], ["O", 0.7096, 0.8771, 0.9843], ["O", 0.9626, 0.257, 0.0312], ["O", 0.7344, 0.1374, 0.2538], ["O", 0.082, 0.7546, 0.7157], ["B", 0.7096, 0.3427, 0.4936], ["B", 0.8677, 0.3567, 0.5826], ["O", 0.6461, 0.2921, 0.422], ["O", 0.2811, 0.2838, 0.0942], ["B", 0.8629, 0.4208, 0.3119], ["O", 0.2382, 0.2793, 0.4138], ["B", 0.7895, 0.3761, 0.925], ["O", 0.9199, 0.0066, 0.7395], ["B", 0.5132, 0.0165, 0.7615], ["B", 0.6186, 0.1849, 0.4025], ["B", 0.9253, 0.7322, 0.2582], ["B", 0.6533, 0.4106, 0.9687], ["O", 0.3224, 0.7015, 0.4572], ["O", 0.7523, 0.6186, 0.5939], ["O", 0.9669, 0.133, 0.4033], ["O", 0.2098, 0.5532, 0.6166], ["O", 0.4243, 0.2992, 0.4212], ["B", 0.9981, 0.7778, 0.6628], ["O", 0.6898, 0.9378, 0.513], ["B", 0.9559, 0.126, 0.2934], ["O", 0.6888, 0.7609, 0.4276], ["B", 0.6808, 0.0035, 0.4326], ["B", 0.5265, 0.1971, 0.8653], ["Dy", 0.3531, 0.6857, 0.2955]]}, "run_times": ["r²SCAN and HSE06 on the channel's crystal in our DFT code (8 atoms): 8 s on 16 vCPUs (Intel Xeon).", "melt, quench and vibrations of the glass with PET-MAD, 6 runs (125 atoms): 2,662 to 3,366 s each on 4 vCPUs (AMD EPYC).", "r²SCAN relaxation of the glass in our DFT code, 6 runs (125 atoms): 590 to 1,026 s each on 16 vCPUs (Intel Xeon).", "levels of the glass in our DFT code, once with HSE06 and twice with dielectric-dependent PBE0, 6 runs (125 atoms): 305 to 611 s each on 16 vCPUs (Intel Xeon).", "melt and quench of the insulator on the channel with PET-MAD, 10 runs (300 atoms): 1,285 to 2,053 s each on 16 vCPUs (AMD EPYC).", "r²SCAN relaxation of the stack in our DFT code, 10 runs (396 atoms): 357 to 697 s each on 16 vCPUs (Intel Xeon)."]}